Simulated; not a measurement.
{"fragment": "MoO(acac)2(OH)", "formula": "MoC10H15O6", "abbreviations": {"acac": "acetylacetonate, C5H7O2"}, "face": "Mo(321)", "about": "Part of a network of reactions for the thermal atomic layer deposition of Mo on itself. The slab was cut from the crystal at rev-vdW-DF2's lattice (a = 3.149 Å), and is 8.2 Å thick, with its lowest 45% of atoms held. It has narrow (110) terraces, between close-packed steps. In rev-vdW-DF2's tests of this slab with Cl, CO and an adatom, a finer k-mesh than the energies' moved an energy of adsorption by up to 0.02 eV (0.9%), a wider cell (where the site was the same) by 0.010 eV (0.5%), and more held layers by 0.007 eV (0.4%), where the percentages are of those energies' mean size.", "method": "Plane-wave PAW DFT. rev-vdW-DF2 made the structures and vibrations, from starts that learned potentials proposed, and r²SCAN+rVV10, optB88-vdW and RPBE are single points on those structures. optB88-vdW is close kin to rev-vdW-DF2, so their agreement shows little, and RPBE has no dispersion, so it binds large fragments too weakly. A star marks what is adsorbed. Each fragment is alone in its cell on a clean face, where a film that grows is crowded and rough. Energies are electronic, with no zero-point energy unless they say so. The slab is Mo99, with its lowest 45 atoms held, in a cell of 1.67 nm² by 27.5 Å, with a dipole correction. Its k-mesh is 2×2 shifted for structures and 2×2 shifted for energies, which are extrapolated from a Gaussian smearing of 0.2 eV. Each energy had a search for lower electronic states. rev-vdW-DF2's also tested for a magnet, and the other methods have spin only where it found one. Free molecules and solids were relaxed in rev-vdW-DF2 too, in cells and meshes of their own, and each method has one cutoff for them and the slab. Atoms count as bonded within 1.22 times the sum of their covalent radii plus 0.1 Å, and hollows of different stacking aren't told apart. Wavenumbers are with the slab held still, so by the reduced mass the stretch of a bond to one of its atoms is too low, by up to about half where that atom is much the lighter.", "search": "The learned potential PET-MAD relaxed 112 starts, which were made by docking it at random sites. It then tried 96 changes to the lowest. Another learned potential relaxed 144 more starts. DFT relaxed 5 of the proposed structures. Its state came from none of those searches' starts, but from a second search or a saddle's descent.", "known_errors": ["Against 9 binding energies of H, O and small molecules on Ru, Rh and Ir, derived from measurements, the mean absolute error was 0.33 eV (29% of the mean size) in rev-vdW-DF2, 0.49 (43%) in r²SCAN+rVV10, 0.33 (29%) in optB88-vdW and 0.29 (25%) in RPBE. In rev-vdW-DF2, all of them were too strong. RPBE's error is mostly that of NH₃ and two alkanes, which it binds too weakly or not at all. In rev-vdW-DF2, 7 differences between them of over 0.2 eV (0.61 on average) were 25% off, and 100% had the right sign. So rev-vdW-DF2 missed our pass mark (0.2 eV and 25%, with differences under 50% off and 85% right in sign). Trends between faces are barely tested. No measured case had a halogen, a precursor or a large ligand, or was on Mo or a compound.", "In all 26 whole reactions that were checked against tabulated enthalpies (of metal halides, carbonyls and RuO₄), all four methods put the way from the gaseous precursor to the film too far uphill, by a mean 1.6 to 1.9 eV a molecule (47% to 57% of the mean size). Their spread doesn't show this error, and how it's shared among the steps is unknown.", "A random 75 early fragments were searched again, about three times as hard and from another seed. In rev-vdW-DF2 that found a state over 0.1 eV lower (3% of a mean formation energy) in 6 of them, by at most 0.8 eV. The larger ones among them had had about 50 to 65 starts on PET-MAD, where later ones have 112."], "first_starts_that_became_something_else_on_PET-MAD": {"MoO(acac)2* + OH*": 15, "Mo(acac)2(OH)* + O*": 5, "MoO(acac)(OH)* + acac*": 4, "MoO(CH3C(O)CC(CH3)O)(acac)(OH)* + H*": 2, "others": 5}, "formation_energy_eV": {"reaction": "Mo(solid) + 10 CH4(g) + 6 H2O(g) → MoO(acac)2(OH)* + 18.5 H2(g)", "rev-vdW-DF2": 2.58, "r²SCAN+rVV10": 3.12, "optB88-vdW": 2.24, "RPBE": 8.51, "range": "6.27 eV, 152% of their mean size (0.88 eV without RPBE)", "signs": "agree"}, "in_rev-vdW-DF2": {"bonded": "Mo to 6 Mo; C to 1 Mo (×4); O to 2 Mo (×3); C to 2 Mo (×2); O to 1 Mo (×2); O to 3 Mo", "bonds_to_the_slab_Å": {"Mo1–Mo(s)": [2.52, 2.73, 2.8, 2.97, 3.04, 3.07], "C6–Mo(s)": [2.18], "O7–Mo(s)": [2.11, 2.18], "C8–Mo(s)": [2.36, 2.65], "C10–Mo(s)": [2.32], "O15–Mo(s)": [2.15], "C20–Mo(s)": [2.19], "O21–Mo(s)": [2.09, 2.4], "C22–Mo(s)": [2.48, 2.48], "C24–Mo(s)": [2.15], "O29–Mo(s)": [2.19, 2.44], "O30–Mo(s)": [2.18], "O32–Mo(s)": [2.05, 2.17, 2.21]}, "own_bonds_Å": {"C2–C6": 1.5, "C6–O7": 1.39, "C6–C8": 1.45, "C8–C10": 1.47, "C10–C11": 1.51, "Mo1–O15": 2.1, "C10–O15": 1.42, "C16–C20": 1.5, "C20–O21": 1.38, "C20–C22": 1.46, "C22–C24": 1.47, "C24–C25": 1.5, "Mo1–O29": 2.19, "C24–O29": 1.43, "Mo1–O30": 2.07, "Mo1–O32": 2.26}, "bader_charge_e": -3.67, "bader_charges_e": {"Mo1": 1.09, "C2": -0.01, "C6": 0.34, "O7": -1.06, "C8": -0.21, "C10": 0.28, "C11": 0.02, "O15": -1.09, "C16": 0.04, "C20": 0.4, "O21": -1.06, "C22": -0.2, "C24": 0.26, "C25": 0.05, "O29": -1.08, "O30": -1.14, "O32": -1.12}, "work_function_eV": {"clean": 4.46, "with_it": 3.96}, "d_band_centre_of_the_bonded_atoms_when_clean_eV": -0.17, "largest_move_of_a_slab_atom_Å": 0.21, "wavenumbers_cm-1": "66 82 88 94 105 120 137 149 157 159 177 180 185 191 197 198 218 239 259 262 279 285 294 302 312 329 333 346 352 366 406 412 423 450 459 461 487 491 497 503 524 543 584 597 676 704 742 777 790 802 819 913 920 953 958 982 984 990 1002 1056 1060 1121 1142 1175 1227 1251 1260 1313 1330 1344 1344 1355 1356 1367 1406 1410 1411 1426 1429 1437 1447 2576 2880 2906 2908 2922 2978 2980 2989 3021 3022 3027 3054 3056 3064 3462", "poses_and_their_eV_above_it_on_the_structures_mesh": [["Mo to 6 Mo; C to 1 Mo (×4); O to 2 Mo (×3); C to 2 Mo (×2); O to 1 Mo (×2); O to 3 Mo", 0.0], ["Mo to 6 Mo; C to 1 Mo (×5); O to 2 Mo (×2); C to 2 Mo; O to 1 Mo (×4)", 0.12], ["Mo to 4 Mo; C to 2 Mo (×2); O to 2 Mo (×5); C to 1 Mo", 0.85], ["Mo to 4 Mo; C to 1 Mo (×4); O to 2 Mo (×4); C to 2 Mo (×2); O to 1 Mo", 0.94], ["Mo to 4 Mo; C to 1 Mo (×2); O to 2 Mo (×5); C to 2 Mo (×3); H to 1 Mo", 0.94]], "structure_Å": "Mo1 0.00 0.00 0.83; C2 2.25 3.69 2.19; H3 1.94 2.66 2.38; H4 3.04 3.67 1.38; H5 2.80 4.08 3.07; C6 1.09 4.58 1.90; O7 1.33 5.94 1.74; C8 -0.32 4.28 2.10; H9 -0.89 4.99 2.71; C10 -0.91 2.95 1.93; C11 -1.80 2.47 3.05; H12 -2.43 1.62 2.76; H13 -2.45 3.29 3.39; H14 -1.18 2.16 3.91; O15 0.03 2.01 1.44; C16 -1.87 -5.93 2.82; H17 -0.86 -6.23 2.49; H18 -2.57 -6.72 2.51; H19 -1.87 -5.86 3.92; C20 -2.31 -4.63 2.21; O21 -3.64 -4.50 1.89; C22 -1.56 -3.37 2.17; H23 -2.17 -2.48 2.36; C24 -0.10 -3.20 2.20; C25 0.88 -3.97 3.04; H26 0.83 -3.65 4.10; H27 1.90 -3.78 2.67; H28 0.70 -5.04 3.00; O29 0.37 -1.89 1.87; O30 -2.01 0.01 1.32; H31 -2.42 -0.88 1.22; O32 2.25 0.24 0.72; Mo(s) -0.48 -0.72 -1.53; Mo(s) 1.87 0.72 -1.36; Mo(s) -0.16 2.36 -0.67; Mo(s) -2.53 0.87 -0.61; Mo(s) 2.00 -1.68 0.07; Mo(s) -0.29 -2.96 0.08; Mo(s) 0.20 5.35 0.06; Mo(s) -4.97 -5.55 0.19; Mo(s) -2.08 3.90 0.16; Mo(s) -2.63 -4.19 0.09; Mo(s) 4.32 -0.05 0.04"}, "run_times": ["a search for a fragment's poses with the learned potential PET-MAD (131 atoms): 1,703 s on 16 vCPUs (AMD EPYC).", "relaxations with a learned potential, and not DFT (131 atoms): 43 s on one shared H100.", "rev-vdW-DF2 relaxation of a slab, 6 runs (99 to 131 atoms): 82 to 2,928 s each on 16 vCPUs (AMD EPYC, Intel Xeon).", "rev-vdW-DF2 single point on a slab, with a search for lower electronic states, 3 runs (99 to 131 atoms): 55 to 2,032 s each on 16 vCPUs (AMD EPYC, Intel Xeon).", "r²SCAN+rVV10 single point on a slab, with a search for lower electronic states, 2 runs (99 to 131 atoms): 239 to 435 s each on 16 vCPUs (AMD EPYC).", "optB88-vdW single point on a slab, with a search for lower electronic states, 2 runs (99 to 131 atoms): 105 to 179 s each on 16 vCPUs (AMD EPYC, Intel Xeon).", "RPBE single point on a slab, with a search for lower electronic states, 2 runs (99 to 131 atoms): 40 to 63 s each on 16 vCPUs (AMD EPYC).", "rev-vdW-DF2 force constants of an adsorbate by finite differences in the DFT code, 6 runs (131 atoms): 1,477 to 3,250 s each on 16 vCPUs (AMD EPYC, Intel Xeon)."]}